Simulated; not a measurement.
{"formula": "Sc5Ru4Ge", "space_group": "P4/mmm", "property": "Bader charges", "method": {"name": "r²SCAN, with Bader's analysis of the density", "program": "our DFT code", "known_error": "In our tests on over 100 crystals, our DFT code's and VASP's mean charges of an element differed by 0.01 e in the median, and by about 0.3 e at most, in perchlorates, where our DFT code's match a calculation with all the electrons."}, "notes": ["A Bader charge is not an oxidation state: in a salt it's usually smaller, and in an alloy it also counts how the atoms share the space.", "Our own script averages the atoms' charges, and gives any maximum of the density on a bond between two like atoms of a non-metal or metalloid to those atoms.", "Electrons between the atoms, as in an electride, count as an atom's unless the density has a maximum there."], "values": {"mean_charges_e": {"Sc": 1.48, "Ru": -1.54, "Ge": -1.24}, "mean_basin_volumes_Å3": {"Sc": 10.2, "Ru": 23.1, "Ge": 23.4}}, "structure": {"cell": {"a": 3.246, "c": 15.867}, "sites": [["Sc", "1a", 0, 0, 0], ["Sc", "2g", 0, 0, 0.1974], ["Sc", "2g", 0, 0, 0.392], ["Ru", "2h", 0.5, 0.5, 0.1012], ["Ru", "2h", 0.5, 0.5, 0.3027], ["Ge", "1d", 0.5, 0.5, 0.5]], "relaxed_in": "r²SCAN", "starting_structure": "a calculated one from the Open Quantum Materials Database"}, "ground_state": {"method": "r²SCAN", "program": "our DFT code", "energy_above_hull_meV_per_atom": 25, "magnetic_order": "none"}, "run_times": {"this_property": ["Our DFT code, r²SCAN single point with Bader charges (10 atoms, 512 k-points): 23 s on 4 vCPUs (AMD EPYC)."]}}